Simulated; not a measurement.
{"formula": "LiAcCu2Sb2", "space_group": "P-3m1", "property": "relaxed structure and formation energy", "method": {"name": "r²SCAN", "program": "dft", "known_error": "On compounds other than oxides and halides in our tests, it missed measured formation enthalpies by 0.06 eV per atom and volumes by 1.6% on average."}, "notes": ["The values with spin–orbit coupling rest on a further run, with no atom moved. All the others leave it out.", "The hull is built from a list of measured and predicted phases of these elements, in the same method. Most of those were relaxed by a learned potential and then loosely by DFT, which in a few left the potential's cell as it was.", "In our tests the cohesive energies of 22 transition metals missed by 0.4 eV per atom on average, and a compound carries its elements' errors in proportion.", "The states at the Fermi level are averaged over about 0.1 eV.", "The formation energy is relative to bcc Li, fcc Ac, fcc Cu and rhombohedral Sb.", "Our list of phases has no other structure of this formula, so none was compared.", "Actinium has no stable isotope, so this crystal is radioactive."], "structure": {"cell": {"a": 4.479, "c": 7.613}, "sites": [["Li", "1a", 0, 0, 0], ["Ac", "1b", 0, 0, 0.5], ["Cu", "2d", "1/3", "2/3", 0.1599], ["Sb", "2d", "1/3", "2/3", 0.7817]], "relaxed_in": "r²SCAN", "before_relaxation": {"source": "a calculated one from the Alexandria database", "space_group": "P-3m1", "cell": {"a": 4.504, "c": 7.598}, "sites": [["Li", "1a", 0, 0, 0], ["Ac", "1b", 0, 0, 0.5], ["Cu", "2d", "1/3", "2/3", 0.1632], ["Sb", "2d", "1/3", "2/3", 0.7803]]}}, "values": {"formation_energy_eV_per_atom": -0.669, "energy_above_hull_meV_per_atom": 31, "cohesive_energy_eV_per_atom": 3.67, "band_gap_eV": 0.0, "states_at_fermi_level_per_eV_per_atom": 0.07, "unenhanced_sommerfeld_coefficient_mJ_per_K2_per_mol_of_atoms": 0.17, "density_g_per_cm3": 7.59, "volume_Å3_per_atom": 22.04, "magnetic_order": "none", "formation_energy_with_spin_orbit_eV_per_atom": -0.667, "band_gap_with_spin_orbit_eV": 0.0, "states_at_fermi_level_with_spin_orbit_per_eV_per_atom": 0.08, "dimensions_of_bonding": 3, "is_polar": false, "nearest_neighbours_Å": {"Cu–Sb": 2.62, "Li–Cu": 2.86, "Ac–Sb": 3.36}, "neighbours": {"Li": "6 Cu at 2.86 Å and 6 Sb at 3.07 Å", "Ac": "6 Sb at 3.36 Å and 6 Cu at 3.66 Å", "Cu": "4 Sb (3 at 2.62 and 1 at 2.88 Å), 3 Li at 2.86 Å, 3 Cu at 3.55 Å and 3 Ac at 3.66 Å", "Sb": "4 Cu (3 at 2.62 and 1 at 2.88 Å), 3 Li at 3.07 Å and 3 Ac at 3.36 Å"}, "shortest_distances_of_other_pairs_Å": {"Li–Ac": 3.81}, "lowest_mixture_of_other_formulas": [{"formula": "LiAcSb2", "space_group": "P4/nmm", "share_of_atoms": 0.667, "formation_energy_eV_per_atom": -1.05, "structure_is_from": "OQMD"}, {"formula": "Cu", "share_of_atoms": 0.333}], "energy_above_that_mixture_meV_per_atom": 31}, "notes_on_the_results": {"notes": ["DFT reaches this structure both by itself and after a learned potential has taken the relaxation's first steps. No distortion of lower symmetry was looked for, except any that an order of spins or orbitals brings, so the crystal may be unstable against one.", "No lower state came from starting with parallel spins.", "It has no gap, as the valence and conduction bands overlap, by at least 0.54 eV.", "With spin–orbit coupling it has no gap, as the valence and conduction bands overlap by at least 0.70 eV. Without it there is none, as they overlap by at least 0.54 eV. The two overlaps come from different k-points, so a change in them needn't all be the coupling's."]}, "run_times": {"relaxation_and_ground_state": ["The learned potential PET-MAD, first guess at the structure, which DFT may not use (6 atoms): 13 s on 4 vCPUs (AMD EPYC).", "r²SCAN single point, 6 runs (6 atoms): from 12 s (75 k-points, spin-polarised) to 57 s (288 k-points, spin-polarised, light settings) on 4 vCPUs (Intel Xeon), summing to 2.7 min.", "r²SCAN relaxation, 2 runs (6 atoms): 44 s (144 k-points, 4 steps) and 1.9 min (375 k-points, 7 steps) on 4 vCPUs (Intel Xeon).", "r²SCAN single point with band energies, 2 runs (6 atoms, 375 k-points): 19 s (bands at 21 k-points) and 44 s (bands at 202 k-points) on 4 vCPUs (Intel Xeon).", "r²SCAN single point with band energies (6 atoms, 375 k-points, bands at 678 k-points): 19 s on 16 vCPUs (Intel Xeon).", "r²SCAN single point with density of states (6 atoms, 196 k-points, 1,568-point k-mesh for the density of states): 34 s on 4 vCPUs (Intel Xeon).", "r²SCAN+SOC single point with density of states (6 atoms, 196 k-points, 1,568-point k-mesh for the density of states): 62 s on 16 vCPUs (Intel Xeon).", "r²SCAN+SOC single point with band energies (6 atoms, 196 k-points, bands at 10 k-points): 94 s on 4 vCPUs (Intel Xeon).", "Together these used 57 vCPU-minutes."]}}